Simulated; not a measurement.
{"formula": "La3S4", "space_group": "I-43d", "property": "the elastic constants, and the bulk, shear and Young's moduli", "method": {"name": "small strains, starting from the crystal as relaxed in rev-vdW-DF2", "program": "VASP 6.6.1", "run_in": "rev-vdW-DF2", "as_run": ["VASP strained the relaxed crystal, in rev-vdW-DF2."], "in_general": "The cell is strained slightly along each independent direction, its atoms are relaxed, and the elastic constants are read from the stresses, in the ground state's own method and magnetic order. The moduli are Hill's means for a dense polycrystal at 0 K. They say how a perfect crystal gives at first, and nothing of when it yields or breaks. Our DFT code, VASP or ABINIT gives the forces and stresses, and our own scripts fit the constants to them. Outside our DFT code they also relax the atoms, and they correct VASP's stress for its cutoff."}, "notes": ["VASP strained the relaxed crystal, in rev-vdW-DF2."], "structure": {"cell": {"a": 8.688}, "sites": [["La", "12a", 0.375, 0, 0.25], ["S", "16c", 0.0757, 0.0757, 0.0757]], "relaxed_in": "rev-vdW-DF2", "starting_structure": "a measured one from the Crystallography Open Database"}, "values": {"bulk_modulus_in_GPa": 82, "shear_modulus_in_GPa": 35, "Young's_modulus_in_GPa": 91}, "notes_on_the_results": {"notes": ["Elastic constants in GPa (atoms relaxed under strains of about 2%): C₁₁ = 130, C₁₂ = 57.5, C₄₄ = 33.9.", "A polycrystal, by Hill's mean: bulk modulus 81.6 GPa, shear modulus 34.8 GPa, Young's modulus 91.3 GPa, Poisson's ratio 0.31."]}, "run_times": {"this_calculation": ["The learned potential PET-OMat, finite-difference Hessian to precondition DFT's relaxation, 2 runs (14 atoms): 9 to 10 s each on 4 vCPUs (AMD EPYC).", "VASP, rev-vdW-DF2 relaxation in a fixed cell for the elastic constants, 2 runs (14 atoms, 8×8×8 k-mesh): 15 min (3 steps) and 19 min (5 steps) on 16 vCPUs (AMD EPYC).", "Together these used 9.0 vCPU-hours."]}}